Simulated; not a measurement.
{"formula": "CrV2Se6", "space_group": "C2/m", "property": "electric field gradients and quadrupole couplings", "method": {"name": "r²SCAN+rVV10", "program": "dft", "known_error": "In our tests on 74 crystals, none a known magnet or with a U, 83 quadrupole couplings lay typically 10% from the measured ones, but small ones can be far off, and in four salts with nearly degenerate d orbitals Fe's Mössbauer splittings were mostly 1.6 to 3 times too large."}, "notes": ["The gradients are for atoms at rest. Vzz is the tensor's principal value of largest size. A coupling is the size of eQVzz/h, for the isotope's tabulated quadrupole moment Q (Stone, IAEA, INDC(NDS)-0833, 2021). A site's number counts its element's sites in the structure's order.", "The gradients are those of the magnetic state, whose order, uneven filling of the orbitals or slight distortion can give a site a gradient or an asymmetry that the structure's symmetry forbids. Where it makes a site's atoms differ, the largest is given. An NQR line leaves out the hyperfine field of that order, which would split it.", "The remaining notes are on the crystal's structure and ground state.", "Without a U, r²SCAN+rVV10 can turn an insulating sulfide or selenide with moments into a metal, as r²SCAN did GaV₄S₈ in our tests, though most such metals had no gap in HSE06 either.", "r²SCAN+rVV10 can give a metal moments that are too large, or that the real one lacks, and can choose the wrong order."], "caution": "Some of these results are doubtful; see the notes after them.", "structure": {"cell": {"a": 15.933, "b": 3.394, "c": 7.423, "beta": 111}, "sites": [["Cr", "2a", 0, 0, 0], ["V", "4i", 0.33, 0, 0.6608], ["Se", "4i", 0.166, 0, 0.09], ["Se", "4i", 0.1655, 0, 0.5808], ["Se", "4i", 0.498, 0, 0.7548]], "relaxed_in": "r²SCAN+rVV10", "starting_structure": "a calculated one from the Alexandria database"}, "values": {"sites": {"Cr": {"Vzz_1e21_V_per_m2": 3.22, "asymmetry": 0.96, "isotope": "53Cr", "quadrupole_coupling_size_MHz": 11.7, "highest_NQR_line_MHz": 6.68}, "V": {"Vzz_1e21_V_per_m2": -3.69, "asymmetry": 0.68, "Vzz_axis": "at 41° to its shortest bond (to Se)", "isotope": "51V", "quadrupole_coupling_size_MHz": 4.64, "highest_NQR_line_MHz": 0.944}, "Se1": {"Vzz_1e21_V_per_m2": -10.9, "asymmetry": 0.02}, "Se2": {"Vzz_1e21_V_per_m2": -11.0, "asymmetry": 0.28}, "Se3": {"Vzz_1e21_V_per_m2": -12.8, "asymmetry": 0.03}}}, "ground_state": {"method": "r²SCAN+rVV10", "program": "dft", "energy_above_hull_meV_per_atom": 35, "magnetic_order": "antiferromagnetic", "kind_of_order_is_decided_in_this_method": false}, "notes_on_the_results": {"notes": ["By Löwdin's projections, V's d orbitals hold 3.77 electrons, and dxy + dx²−y² − (dxz + dyz)/2 − dz² is −0.10, with z along the axis of Vzz. These counts move charge from anions to cations, so they compare only between sites with like neighbours, and to about 0.03 electron. A positive imbalance makes Vzz more positive, but uneven p orbitals, which aren't counted, often outweigh it.", "At Cr, Se1, Se2 and Se3, a coarser mesh of k-points may change the gradient by up to a quarter, or by 0.04 × 10²¹ V/m² where it is small.", "Where the asymmetry is near 1, Vzz's sign and axis say little.", "The remaining notes are on the crystal's structure and ground state.", "The magnetic order is undecided, since the lowest states are too close to rank with confidence.", "Against the structure on which the magnetic orders were first compared, the lowest one's relaxation strains the crystal by up to 2.9% and shifts atoms by up to 0.05 Å."]}, "run_times": {"this_property": ["r²SCAN+rVV10 single point with electric field gradients, 2 runs (18 atoms, spin-polarised): 3.5 min (588 k-points) and 4.1 min (300 k-points) on 16 vCPUs.", "r²SCAN+rVV10 single point (18 atoms, 300 k-points, spin-polarised): 2.5 min on 16 vCPUs (AMD EPYC).", "Together these used 2.7 vCPU-hours."]}}